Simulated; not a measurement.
{"formula": "Zr3NbN4", "space_group": "R-3m", "property": "Bader charges", "method": {"name": "r²SCAN, with Bader's analysis of the density", "program": "our DFT code", "known_error": "In our tests on over 100 crystals, our DFT code's and VASP's mean charges of an element differed by 0.01 e in the median, and by about 0.3 e at most, in perchlorates, where our DFT code's match a calculation with all the electrons."}, "notes": ["Sites are numbered by element in the order of the structure's list, and are given only where an element's atoms differ by 0.05 e or more.", "A Bader charge is not an oxidation state: in a salt it's usually smaller, and in an alloy it also counts how the atoms share the space.", "Our own script averages the atoms' charges, and gives any maximum of the density on a bond between two like atoms of a non-metal or metalloid to those atoms.", "Electrons between the atoms, as in an electride, count as an atom's unless the density has a maximum there."], "values": {"mean_charges_e": {"Zr": 1.99, "Nb": 1.78, "N": -1.94}, "charges_of_unlike_sites_e": {"Zr1": 1.96, "Zr2": 2.01, "N1": -1.9, "N2": -1.98}, "mean_basin_volumes_Å3": {"Zr": 11.3, "Nb": 11.7, "N": 12.0}}, "structure": {"cell": {"a": 3.219, "c": 31.3}, "sites": [["Zr", "3a", 0, 0, 0], ["Zr", "6c", 0, 0, 0.248], ["Nb", "3b", 0, 0, 0.5], ["N", "6c", 0, 0, 0.1266], ["N", "6c", 0, 0, 0.3763]], "relaxed_in": "r²SCAN", "starting_structure": "a calculated one from the Alexandria database"}, "ground_state": {"method": "r²SCAN", "program": "our DFT code", "energy_above_hull_meV_per_atom": 67, "magnetic_order": "none"}, "run_times": {"this_property": ["Our DFT code, r²SCAN single point with Bader charges (8 atoms, 1,024 k-points): 15 s on 4 vCPUs (AMD EPYC)."]}}